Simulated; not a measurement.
{"formula": "K2CaPbBr6", "space_group": "P2_1/c", "property": "relaxed structure and formation energy", "method": {"name": "r²SCAN+rVV10", "program": "dft"}, "notes": ["A learned potential took the relaxation's first steps, and DFT finished it. No distortion of lower symmetry was looked for, except any that an order of spins or orbitals brings, so the crystal may be unstable against one.", "The values with spin–orbit coupling rest on a further run, with no atom moved. All the others leave it out. In our tests on four compounds of Pb, formation energies lay 0.12 eV per atom below measured enthalpies on average without the coupling, and 0.03 below with it.", "The hull is built from a list of measured and predicted phases of these elements, in the same method. Most of those were relaxed by a learned potential and then loosely by DFT, which in a few left the potential's cell as it was.", "Without spin–orbit coupling, which lowers free atoms of Tl, Pb, Bi and Po, the cohesive energy is too high.", "A label such as Br1 counts that element's sites, in the structure's order.", "The formation energy is relative to bcc K, fcc Ca, fcc Pb and solid Br₂.", "Our list of phases has no other structure of this formula, so none was compared.", "Without spin–orbit coupling, the gap in r²SCAN+rVV10 of a halide of Tl or Pb is typically about 10% too narrow.", "With spin–orbit coupling a gap in r²SCAN+rVV10 is usually too narrow, so it needn't be nearer the real one than the gap without."], "values": {"formation_energy_eV_per_atom": -1.807, "energy_above_hull_meV_per_atom": 17, "cohesive_energy_eV_per_atom": 3.41, "band_gap_eV": 4.27, "gap_is_direct": false, "least_direct_gap_eV": 4.36, "density_g_per_cm3": 3.97, "volume_Å3_per_atom": 33.63, "magnetic_order": "none", "formation_energy_with_spin_orbit_eV_per_atom": -1.775, "band_gap_with_spin_orbit_eV": 3.42, "least_direct_gap_with_spin_orbit_eV": 3.51, "dimensions_of_bonding": 3, "is_polar": false, "nearest_neighbours_Å": {"Ca–Br": 2.87, "Pb–Br": 3.0, "K–Br": 3.24}, "neighbours": {"K": "8 Br at 3.24 to 3.87 Å [1 more Br at 4.55 Å]", "Ca": "6 Br (2 at 2.87, 2 at 2.88 and 2 at 2.89 Å) [CaBr₆ octahedron]", "Pb": "6 Br (2 at 3.00 and 4 at 3.01 Å) [PbBr₆ octahedron]", "Br1": "1 Ca at 2.87 Å, 1 Pb at 3.00 Å and 2 K at 3.24 and 3.25 Å", "Br2": "1 Ca at 2.89 Å, 1 Pb at 3.01 Å and 3 K (1 at 3.28, 1 at 3.46 and 1 at 3.87 Å)", "Br3": "1 Ca at 2.88 Å, 1 Pb at 3.01 Å and 3 K (1 at 3.27, 1 at 3.45 and 1 at 3.87 Å)"}, "lowest_mixture_of_other_formulas": [{"formula": "KCaBr3", "space_group": "Cmcm", "share_of_atoms": 0.5, "formation_energy_eV_per_atom": -2.205, "structure_is_from": "the Materials Project"}, {"formula": "KPb2Br5", "space_group": "P2_1/c", "share_of_atoms": 0.4, "formation_energy_eV_per_atom": -1.308, "structure_is_from": "the Materials Project"}, {"formula": "KBr", "space_group": "Fm-3m", "share_of_atoms": 0.1, "formation_energy_eV_per_atom": -1.979, "structure_is_from": "the Materials Project"}], "energy_above_that_mixture_meV_per_atom": 17}, "structure": {"cell": {"a": 7.461, "b": 8.185, "c": 13.279, "beta": 123.97}, "sites": [["K", "4e", 0.2875, 0.0948, 0.7492], ["Ca", "2a", 0, 0, 0], ["Pb", "2d", 0.5, 0, 0.5], ["Br", "4e", 0.1142, 0.0393, 0.2439], ["Br", "4e", 0.2334, 0.6946, 0.0635], ["Br", "4e", 0.3784, 0.1821, 0.0612]], "relaxed_in": "r²SCAN+rVV10", "before_relaxation": {"source": "a calculated one from the Alexandria database", "space_group": "P2_1/c", "cell": {"a": 7.792, "b": 8.237, "c": 13.674, "beta": 124.66}, "sites": [["K", "4e", 0.2792, 0.0794, 0.7503], ["Ca", "2a", 0, 0, 0], ["Pb", "2d", 0.5, 0, 0.5], ["Br", "4e", 0.1224, 0.0402, 0.2437], ["Br", "4e", 0.2481, 0.7027, 0.0632], ["Br", "4e", 0.3625, 0.1909, 0.0604]]}}, "notes_on_the_results": {"notes": ["Through its 6 Br, Ca shares corners with 6 Pb. Through its 6 Br, Pb shares corners with 6 Ca. That count leaves out K.", "No moments survive from a start with parallel spins.", "The band gap is indirect, from a point near k = (0.02, 0.31, 0.38) to the zone-boundary point k = (0.5, 0, 0). The least direct gap lies at the zone-boundary point k = (0.5, 0, 0). Here k is in the reciprocal axes of the conventional cell."], "on_the_method": {"known_error": "On compounds with a large volume per atom in our tests, it missed measured formation enthalpies by 0.06 eV per atom and volumes by 1.7% on average. Its competing phases and elements may have used any of our builds. Put on one zero, their energies agreed within 0.13 meV per atom in nine of ten, but about one magnetic run in fifty ended in another state."}}, "run_times": {"relaxation_and_ground_state": ["The learned potential PET-MAD, first guess at the structure, which DFT may not use (20 atoms): 12 s on 4 vCPUs (AMD EPYC).", "r²SCAN+rVV10 single point, 2 runs (20 atoms): 11 s (18 k-points, spin-polarised) and 17 s (60 k-points) on 16 vCPUs (Intel Xeon).", "r²SCAN+rVV10 single point (20 atoms, 12 k-points): 26 s on 4 vCPUs (Intel Xeon).", "r²SCAN+rVV10 relaxation (20 atoms, 18 k-points, 5 steps): 21 s on 16 vCPUs (Intel Xeon).", "r²SCAN+rVV10 single point with band energies, 4 runs (20 atoms, 18 k-points): from 13 s (bands at 8 k-points) to 28 s (bands at 59 k-points) on 16 vCPUs, summing to 81 s.", "r²SCAN+rVV10+SOC single point with band energies, 2 runs (20 atoms, 12 k-points): 33 s (bands at 13 k-points) and 40 s (with a search for the band edges over many further k-points) on 16 vCPUs (Intel Xeon).", "Together these used 57 vCPU-minutes."]}}